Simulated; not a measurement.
{"formula": "RuS2", "space_group": "Pa-3", "property": "the band gap in the modified Becke–Johnson potential, a semilocal stand-in for a hybrid", "method": {"name": "the mBJ potential, starting from the crystal as relaxed in r²SCAN", "program": "VASP 6.6.1", "run_in": "mBJ", "in_general": "Tran and Blaha's potential (2009) is made for gaps. It is self-consistent on the ground state's structure and magnetic order, without spin–orbit coupling. In our tests against measured gaps, it erred by 0.2 eV without bias for 29 common s–p semiconductors, where r²SCAN was 0.55 too low. mBJ averaged 0.7 too low for wide-gap insulators, 0.4 for empty d shells and 1.3 for copper(I). Open d shells can be far off. VASP gives the potential and its levels, and our own scripts find the band edges.", "caveats": ["The authors of mBJ fitted its two parameters to the measured band gaps of 23 solids, and this crystal may have been among them."]}, "structure": {"cell": {"a": 5.632}, "sites": [["Ru", "4a", 0, 0, 0], ["S", "8c", 0.3878, 0.3878, 0.3878]], "relaxed_in": "r²SCAN", "starting_structure": "a measured one from the Crystallography Open Database"}, "values": {"band_gap_in_mBJ_in_eV": 1.24, "excess_of_the_least_direct_gap_over_the_band_gap_in_mBJ_in_eV": 0.24}, "notes_on_the_results": {"notes": ["Band gap in mBJ, by VASP, on the structure that r²SCAN gave: 1.24 eV, indirect, from a point near k = (0.44, 0, 0) to Γ. The least direct gap is 1.47 eV, at Γ. Here k is in the reciprocal axes of the conventional cell.", "The potential's strength c, which follows from the cell's mean of |∇ρ|/ρ, is 1.24. Becke and Johnson's own potential has c = 1.", "Band gap in r²SCAN itself, by our DFT code in the ground state: 0.87 eV, indirect, from a point near k = (0.45, 0, 0) to Γ."]}, "run_times": {"this_calculation": ["VASP, mBJ ground state and band-edge search (12 atoms, 5×5×5 k-mesh): 2.4 min on 16 vCPUs (Intel Xeon)."]}}